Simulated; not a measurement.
{"property": "core-level binding energies and their shifts (XPS)", "surface": "bare Si(111), with adatoms and rest atoms (2×2)", "species": "AcOH (acetic acid), after a reaction on the surface. 1 of its O is bonded to 1 Si of the surface; 1 of its C is bonded to 1 Si of the surface. It has gone into one of the slab's bonds. Within the slab 1 Si–Si bond opened.", "structure_from": "r²SCAN+rVV10 in our DFT code relaxed it, after a search with a learned potential. That search was for the whole adsorbate and met this product on the way, so other products may lie lower, and the barrier to it wasn't calculated. In that functional it lies at -1.46 eV from the clean slab and the free adsorbate.", "series": ["Core levels of the products of the adsorption of AcOH on Si(111), changing how the surface is ended"], "slab": "The slab was cut from the bulk crystal, with 3 bilayers, adatoms on T4 sites and an H-capped back. The lowest bilayer and its H are held. Here its cell has 75 Si, 16 H, 2 C and 2 O in all, on 1.54 nm², which makes 0.65 of the added species per nm². The (2×2) pattern is a model of the real face's larger 7×7 reconstruction.", "definition": "A binding energy is the energy that takes one electron out of that atom's core shell, with the other electrons relaxed and the nuclei held, as in the main line of an X-ray photoelectron spectrum (XPS). It counts from the clean face's vacuum level, with the substrate's own lines held where they are on the clean face, as spectra are aligned in practice. A measured spectrum counts from the sample's Fermi level, and so lies several eV lower, so it's the distances between the lines here, the substrate's included, that compare with one. A shift is this line less the other, so that a positive one is a higher binding energy. Its initial-state part is the change in the depth of the shell's Kohn–Sham level without a hole, and its final-state part is the rest, which is negative where the hole is better screened. Satellites, multiplets and vibrations are left out.", "method": "Plane-wave PAW DFT in VASP 6.6.1, in r²SCAN, HSE06 and PBEsol, all on that one structure, with a cutoff of 450 eV, real-space projectors, Gaussian smearing of 0.05 eV, a shifted 2×2 mesh, and the Coulomb kernel cut off across the vacuum. The PAW files are Si_GW, H, C and O. Each energy is the difference of two self-consistent total energies, with and without the hole (ΔSCF). The hole is spherical and has no spin, and the rest of the core is frozen. The runs have no spin. The electron leaves the slab. Our own classical correction turns the thin slab, with a hole in every cell, into a thick solid with one hole. It treats the hole as a charge in a layered dielectric (after Komsa and Pasquarello, Phys. Rev. Lett. 110, 095505, 2013), whose permittivity is the slab's own answer to a field in r²SCAN. With a hole the bands' fillings are held, with few or no empty bands, so VASP's warnings of too few bands and of their order are expected. The energy is minimised until a step gains under 3 meV, or for at most 16 steps (twice, if those still gain over 30), in PBEsol from the ground state's orbitals, and then in each other functional from the last one's. That aims at the state which grows out of the ground state, though where the hole pulls an empty level down, electrons can drift into it. HSE06 took one point of that mesh, plus r²SCAN's change from there to the whole mesh. Charges are Bader's, from critic2, and count the hole's own. They're only a rough guide to a shift, since a hole makes its atom's basin swell, and the border between two atoms of one element moves easily. So a species' gain of Bader electrons overstates what the hole draws from the slab, most of all where its atom is bonded to the surface. A bond here is a distance within about 0.4 Å of the sum of two covalent radii.", "scale": "The calculation gives only differences, so each functional is made to match one measured line of each element, which no shift depends on: O 1s at 539.9 eV in H2O gas (as given by Ozaki et al., 2016); C 1s at 290.84 eV in CH4 gas (as given by Wang and Chong, 2025); Si 2p3/2 at 107.1 eV in SiH4 gas (our estimate from the 107.3 eV that Ozaki et al., 2016 give for Si 2p, which we take for the doublet's centre).", "known_errors": "Our lab check was on bare and ended faces of Si, Ge, diamond and SiC, small organic molecules on Si and Ge, and bare III–V faces. r²SCAN missed 31 measured shifts between two lines of one element in one sample by 0.12 eV on average, or 25% of their mean size (HSE06 by 0.12 eV and PBEsol by 0.14 eV), and by 0.6 at most, and had the right sign in 24 of the 25 of 0.2 eV or more. It missed 6 distances between lines of unlike elements by 0.17 eV on average, or 0.06% (HSE06 by 0.16 eV and PBEsol by 0.24 eV), and by 0.3 at most. In a change of those from one species or surface to another it missed by 0.23 eV, or 25% of the changes' mean size. That met our own marks. On the molecules by which we chose the PAW files, r²SCAN's shifts differed on average from those of all-electron PySCF, whose whole core relaxes, by 0.03 eV for O (2%; 8 molecules; 0.05 eV in the final-state part alone), 0.05 eV for C (1%; 10 molecules; 0.03 eV in the final-state part alone) and 0.18 eV for Si (7%; 6 molecules; 0.11 eV in the final-state part alone). In tests on a few insulators and semiconductors, a line moved by 0.03 eV on average and 0.16 at most with the holes twice as far apart, at the same coverage (21 holes, in PBEsol); by 0.03 eV on average and 0.10 at most with a thicker slab (9 holes, in PBEsol); by 0.01 eV on average and 0.08 at most with a finer k-mesh (15 holes, in PBEsol); by 0.03 eV on average and 0.13 at most with a cutoff of 600 eV and exact projectors (9 holes, in r²SCAN). No shift of a surface species from a free molecule was checked against measurements, and such a one also has the error of the face's vacuum level. The lines are for this coverage, and include the field of the species in the other cells. In three PBEsol tests outside metals, a quarter of the coverage moved a line by 0.14 to 0.37 eV, or 14 to 27% of the species' change to the vacuum level. A line also depends on its structure: bonds 0.02 Å shorter moved one molecule's Hf 4f by 0.22 eV.", "substrate": {"about": "Its own lines are of a hole on one atom near the clean slab's middle, which is only 4 Å under its outermost atoms, moved by their initial-state shifts to the mean of that element's atoms there.", "binding_energy_eV": {"Si 2p3/2": {"r²SCAN": 104.08, "HSE06": 104.1, "PBEsol": 104.23}}, "electronic_permittivity_in_the_slab's_middle_in_r²SCAN": 14.5, "change_of_the_vacuum_level_from_the_clean_face's_in_r²SCAN_eV": 0.05}, "lines": [{"line": "O 1s", "atom": "O1", "which_is": "O in C2H4O2, bonded to C, and to Si of the surface", "atoms_like_it_with_itself": 1, "bond_lengths_ang": {"C": [1.46], "surface Si": [1.62]}, "height_over_the_clean_face's_outermost_heavy_atom_ang": 1.0, "binding_energy_eV": {"r²SCAN": 536.16, "HSE06": 536.1, "PBEsol": 536.27}, "shifts": [{"from": "free AcOH's O bonded to C", "eV": {"HSE06": -2.1, "PBEsol": -1.99}, "initial-state_part_in_r²SCAN_eV": 1.07, "final-state_part_in_r²SCAN_eV": -3.09}], "in_r²SCAN": {"bader_charge_without_and_with_the_hole_e": [-1.38, -0.82], "species'_gain_of_bader_electrons_with_the_hole": 0.37, "correction_for_the_hole's_images_already_included_eV": 1.92}}, {"line": "C 1s", "atom": "C2", "which_is": "C in C2H4O2, bonded to 2 O and C, and to Si of the surface", "atoms_like_it_with_itself": 1, "bond_lengths_ang": {"O": [1.38, 1.46], "C": [1.51], "surface Si": [2.0]}, "height_over_the_clean_face's_outermost_heavy_atom_ang": 0.8, "binding_energy_eV": {"r²SCAN": 291.7, "HSE06": 291.76, "PBEsol": 291.75}, "shifts": [{"from": "free AcOH's C bonded to 2 O and C", "eV": {"r²SCAN": -3.56, "HSE06": -3.71, "PBEsol": -3.42}, "initial-state_part_in_r²SCAN_eV": -0.17, "final-state_part_in_r²SCAN_eV": -3.39}], "in_r²SCAN": {"bader_charge_without_and_with_the_hole_e": [0.47, -0.26], "species'_gain_of_bader_electrons_with_the_hole": 0.45, "correction_for_the_hole's_images_already_included_eV": 1.93}}, {"line": "O 1s", "atom": "O3", "which_is": "O in C2H4O2, bonded to H and C", "atoms_like_it_with_itself": 1, "bond_lengths_ang": {"H": [0.98], "C": [1.38]}, "height_over_the_clean_face's_outermost_heavy_atom_ang": 1.4, "binding_energy_eV": {"r²SCAN": 536.65, "HSE06": 536.58, "PBEsol": 536.71}, "shifts": [{"from": "free AcOH's O bonded to H and C", "eV": {"r²SCAN": -3.49, "HSE06": -3.57, "PBEsol": -3.43}, "initial-state_part_in_r²SCAN_eV": -0.79, "final-state_part_in_r²SCAN_eV": -2.7}], "in_r²SCAN": {"bader_charge_without_and_with_the_hole_e": [-1.19, -0.76], "species'_gain_of_bader_electrons_with_the_hole": 0.4, "correction_for_the_hole's_images_already_included_eV": 1.99}}, {"line": "C 1s", "atom": "C4", "which_is": "C in C2H4O2, bonded to 3 H and C", "atoms_like_it_with_itself": 1, "bond_lengths_ang": {"H": [1.09, 1.09, 1.09], "C": [1.51]}, "height_over_the_clean_face's_outermost_heavy_atom_ang": 1.6, "binding_energy_eV": {"r²SCAN": 288.98, "HSE06": 288.93, "PBEsol": 289.01}, "shifts": [{"from": "free AcOH's C bonded to 3 H and C", "eV": {"r²SCAN": -2.59, "HSE06": -2.67, "PBEsol": -2.55}, "initial-state_part_in_r²SCAN_eV": -0.4, "final-state_part_in_r²SCAN_eV": -2.19}], "in_r²SCAN": {"bader_charge_without_and_with_the_hole_e": [-0.01, -1.13], "species'_gain_of_bader_electrons_with_the_hole": 0.28, "correction_for_the_hole's_images_already_included_eV": 2.11}}, {"line": "Si 2p3/2", "atom": "Si5", "which_is": "surface Si bonded to 3 Si, and to C of the species", "atoms_like_it_with_itself": 1, "bond_lengths_ang": {"Si": [2.38, 2.39, 2.41], "species C": [2.0]}, "height_over_the_clean_face's_outermost_heavy_atom_ang": -1.2, "binding_energy_eV": {"r²SCAN": 104.2, "HSE06": 104.25, "PBEsol": 104.34}, "shifts": [{"from": "the substrate's own line", "eV": {"r²SCAN": 0.12, "HSE06": 0.15, "PBEsol": 0.11}, "initial-state_part_in_r²SCAN_eV": 0.01, "final-state_part_in_r²SCAN_eV": 0.11}], "in_r²SCAN": {"bader_charge_without_and_with_the_hole_e": [0.59, -0.79], "correction_for_the_hole's_images_already_included_eV": 1.78}}, {"line": "Si 2p3/2", "atom": "Si6", "which_is": "surface Si bonded to 3 Si, and to O of the species", "atoms_like_it_with_itself": 1, "bond_lengths_ang": {"Si": [2.4, 2.44, 2.56], "species O": [1.62]}, "height_over_the_clean_face's_outermost_heavy_atom_ang": 0.2, "binding_energy_eV": {"r²SCAN": 105.24, "HSE06": 105.39, "PBEsol": 105.27}, "shifts": [{"from": "the substrate's own line", "eV": {"r²SCAN": 1.16, "HSE06": 1.29, "PBEsol": 1.04}, "initial-state_part_in_r²SCAN_eV": 1.07, "final-state_part_in_r²SCAN_eV": 0.09}], "in_r²SCAN": {"bader_charge_without_and_with_the_hole_e": [0.95, 0.39], "correction_for_the_hole's_images_already_included_eV": 1.75}}], "agreement_of_the_functionals": {"shifts_whose_sign_they_agree_on": 6, "shifts_whose_sign_they_disagree_on": 0, "their_mean_span": "0.16 eV, or 7% of the shifts' mean size"}, "clean_face's_top_atoms'_binding_energies_in_r²SCAN_eV": ["Si bonded to 4 Si, 0.0 Å deep: 104.58", "Si bonded to 3 Si, 0.7 Å deep: 103.16", "Si bonded to 4 Si, 1.3 Å deep: 104.15", "Si bonded to 4 Si, 1.8 Å deep: 104.14"], "structure": {"about": "In Å, with z along the outward normal. The atoms with lines are numbered, and the rest of the species and the slab's nearest atoms follow.", "cell_ang": [[13.315, 0.0, 0.0], [-6.657, 11.531, 0.0], [0.0, 0.0, 23.0]], "atoms": ["O1 0.00 0.00 0.00", "C2 -1.44 0.17 -0.23", "O3 -2.09 -0.92 0.33", "C4 -1.88 1.38 0.54", "Si5 -1.75 0.28 -2.21", "Si6 1.38 0.21 -0.82", "H -1.32 2.27 0.25", "H -1.73 1.18 1.60", "H -2.94 1.57 0.37", "H -1.86 -1.75 -0.14", "Si -2.79 -1.74 -2.92", "Si -2.78 2.33 -2.88", "Si 1.71 -1.60 -2.35", "Si 0.44 0.29 -3.20", "Si 1.66 2.15 -2.27", "Si -1.69 -3.52 -1.81", "Si -1.71 4.13 -1.79", "Si -5.10 2.31 -2.34"]}, "run_times": ["the ground state of a slab in VASP, in PBEsol and then r²SCAN, with its answer to a field (95 atoms): 1,296 s on 16 vCPUs (AMD EPYC).", "the ground state of a slab in VASP, in PBEsol and then r²SCAN and then HSE06 (95 atoms): 1,130 s on 16 vCPUs (AMD EPYC).", "a core hole of a slab in VASP, in PBEsol and then r²SCAN, 6 runs (95 atoms): 342 to 649 s each on 16 vCPUs (AMD EPYC, Intel Xeon).", "a core hole of a slab in VASP, in PBEsol and then r²SCAN and then HSE06, 6 runs (95 atoms): 604 to 719 s each on 16 vCPUs (AMD EPYC, Intel Xeon)."]}